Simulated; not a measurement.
{"formula": "Gd5O4(SeO3)2Cl3", "space_group": "C2/m", "property": "Bader charges", "method": {"name": "r²SCAN, with Bader's analysis of the density", "program": "our DFT code", "known_error": "In our tests on over 100 crystals, our DFT code's and VASP's mean charges of an element differed by 0.01 e in the median, and by about 0.3 e at most, in perchlorates, where our DFT code's match a calculation with all the electrons."}, "notes": ["Sites are numbered by element in the order of the structure's list, and are given only where an element's atoms differ by 0.05 e or more.", "A Bader charge is not an oxidation state: in a salt it's usually smaller, and in an alloy it also counts how the atoms share the space.", "Our own script averages the atoms' charges, and gives any maximum of the density on a bond between two like atoms of a non-metal or metalloid to those atoms.", "The remaining notes are on the crystal's structure and ground state.", "The gap in r²SCAN is typically 20 to 30% too narrow, by our tests.", "r²SCAN can choose the wrong magnetic order, or give one to a crystal that really has none."], "caution": "The crystal's structure or ground state is in some doubt; see the notes after the results.", "structure": {"cell": {"a": 12.347, "b": 5.493, "c": 9.874, "beta": 89.63}, "sites": [["Gd", "2a", 0, 0, 0], ["Gd", "4i", 0.288, 0, 0.1053], ["Gd", "4i", 0.3995, 0, 0.763], ["Se", "4i", 0.0911, 0, 0.6848], ["Cl", "2d", 0, 0.5, 0.5], ["Cl", "4i", 0.1646, 0, 0.3514], ["O", "4i", 0.2228, 0, 0.7188], ["O", "8j", 0.0548, 0.2364, 0.7938], ["O", "8j", 0.1445, 0.2545, 0.0593]], "relaxed_in": "r²SCAN", "starting_structure": "a calculated one from the Open Quantum Materials Database"}, "values": {"mean_charges_e": {"Gd": 2.18, "Se": 2.13, "Cl": -0.77, "O": -1.29}, "charges_of_unlike_sites_e": {"O1": -1.22, "O2": -1.24, "O3": -1.37}, "mean_basin_volumes_Å3": {"Gd": 14.8, "Se": 14.9, "Cl": 31.0, "O": 13.8}}, "ground_state": {"method": "r²SCAN", "program": "our DFT code", "energy_above_hull_meV_per_atom": 0, "magnetic_order": "antiferromagnetic", "kind_of_order_is_decided_in_this_method": false}, "notes_on_the_results": {"notes": ["The remaining notes are on the crystal's structure and ground state.", "The magnetic order is undecided, since the lowest states are too close to rank with confidence."]}, "run_times": {"this_property": ["Our DFT code, r²SCAN single point with Bader charges (40 atoms, 60 k-points, spin-polarised): 2.5 min on 16 vCPUs (Intel Xeon)."]}}